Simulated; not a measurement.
{"formula": "MgScVO4", "space_group": "C2/m", "property": "Bader charges", "method": {"name": "r²SCAN+U (U = 1 eV on V), with Bader's analysis of the density", "program": "our DFT code", "known_error": "In our tests on over 100 crystals, our DFT code's and VASP's mean charges of an element differed by 0.01 e in the median, and by about 0.3 e at most, in perchlorates, where our DFT code's match a calculation with all the electrons."}, "notes": ["A Bader charge is not an oxidation state: in a salt it's usually smaller, and in an alloy it also counts how the atoms share the space.", "Our own script averages the atoms' charges, and gives any maximum of the density on a bond between two like atoms of a non-metal or metalloid to those atoms.", "The remaining notes are on the crystal's structure and ground state.", "In our tests on oxides, the gap in r²SCAN with a U missed measured ones by 0.5 eV on average, and was about as often too wide as too narrow.", "r²SCAN+U can choose the wrong magnetic order, or give one to a crystal that really has none.", "With a U, an order of the d orbitals can distort a crystal far more than it really does."], "structure": {"cell": {"a": 10.541, "b": 5.994, "c": 6.14, "beta": 125.31}, "sites": [["Mg", "4i", 0.3772, 0, 0.6262], ["Sc", "2a", 0, 0, 0], ["Sc", "2c", 0, 0, 0.5], ["V", "4e", 0.25, 0.25, 0], ["O", "4i", 0.2448, 0, 0.2243], ["O", "4i", 0.2454, 0, 0.7703], ["O", "8j", 0.0131, 0.2353, 0.7622]], "relaxed_in": "r²SCAN+U (U = 1 eV on V)", "starting_structure": "a calculated one from the Alexandria database"}, "values": {"mean_charges_e": {"Mg": 1.75, "Sc": 2.07, "V": 1.93, "O": -1.44}, "mean_basin_volumes_Å3": {"Mg": 5.4, "Sc": 8.1, "V": 8.0, "O": 14.4}}, "ground_state": {"method": "r²SCAN+U", "program": "our DFT code", "energy_above_hull_meV_per_atom": 34, "magnetic_order": "antiferromagnetic"}, "notes_on_the_results": {"notes": ["The remaining notes are on the crystal's structure and ground state.", "The crystal's structure is within 0.1 Å of space group Imma.", "The crystal's relaxation began in space group Imma with 14 atoms in the primitive cell, and didn't keep that symmetry."]}, "run_times": {"this_property": ["Our DFT code, r²SCAN+U single point with Bader charges (28 atoms, 120 k-points, spin-polarised): 64 s on 16 vCPUs (AMD EPYC)."]}}